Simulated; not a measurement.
{"material": "amorphous Zn₄₈Al₃₈Sn₁₄ oxide", "family": "amorphous oxide semiconductors", "design": {"base": "Zn", "second": "Sn", "second_percent": 14, "third": "Al", "third_percent": 38, "fourth": null, "fourth_percent": 0}, "nominal_atomic_percent": {"Al": 16.31, "O": 57.08, "Sn": 6.01, "Zn": 20.6}, "method": "The learned potential PET-MAD-S 1.6 cooled 6 melts of about 99 atoms (starting temperature 2900 to 3300 K) at 64 to 210 K/ps, with its pressure corrected to DFT's, to 45% of their starting temperature, and then to 300 K in a few ps. r²SCAN+rVV10 then relaxed each glass's atoms and volume at 0 K. Springs kept the hot anions from pairing. So fast a quench leaves more disorder than a real glass has, and the composition may really crystallise or unmix. VASP then calculated the cells in r²SCAN+rVV10 at one k-point, without spin. A cell counts as relaxed if no force is over 0.15 eV/Å. A learned potential proposes how the ions follow a strain or a field, and directions in which it slides are pinned. That can leave one cell's modulus a fifth too high. The moduli are Voigt's averages, an upper bound. Neighbours are counted within 1.32 times the cation's usual distance to its three nearest anions, and their means are over the cations. The mean bond length averages each kind of bond's median. The formation energy is from the elements' crystals and molecules, whose runs had their own cutoff and k-meshes, with no correction. The electrons' responses are plain r²SCAN's. The spectrum is of independent electrons on a finer mesh, with the empty bands raised by HSE06's shift. Tauc's line is fitted where α is 30,000 to 200,000 per cm, and no gap is given where it ends well below the cells' lowest transitions. The index is at 633 nm, from ε∞ in a finite field, with that spectrum's dispersion.", "check_against_measurements": {"summary": "Against measurements on dense films and bulk glasses of oxides and oxynitrides, this method's mean error, and its root-mean-square error in a change, were: density 1% low and 5% (45 cases); Young's modulus 18% low and 21% (29 cases); index 1% high and 3% (34 cases); dielectric constant κ 3% low and 37% (76 cases); Tauc gap 13% low and 23% (31 cases, and 1 with no value). Over amorphous materials of all sorts, they were 1% high and 2% for 50 bond lengths, and 1% high and 13% for 53 coordination numbers. No formation energy or thermal conductivity was compared.", "properties": {"density": {"bar": "met", "least_change_taken_as_resolved": "12%"}, "Young's modulus": {"bar": "missed, with an error in a change of 21% (23% among films), against a bar of 11% and 64% for predicting no change", "least_change_taken_as_resolved": "26%"}, "refractive index": {"bar": "missed, with an error in a change of 4.1% among films, against a bar of 3.5% and 19% for predicting no change", "least_change_taken_as_resolved": "7%"}, "dielectric constant κ": {"bar": "missed, with an error in a change of 37% (45% among films), against a bar of 15% and 90% for predicting no change", "least_change_taken_as_resolved": "57%"}, "mean bond length": {"bar": "missed, with an error in a change of 2.7% among films, against a bar of 2% and 22% for predicting no change", "least_change_taken_as_resolved": "4%"}, "mean coordination number": {"bar": "missed, with an error in a change of 13% (15% among films), against a bar of 10% and 69% for predicting no change", "least_change_taken_as_resolved": "17%"}}}, "density_g_per_cm3": {"mean": 4.889, "standard_error": 0.033, "cells": 6}, "youngs_modulus_gpa": {"mean": 118.022, "standard_error": 4.334, "cells": 6}, "refractive_index": {"mean": 1.883, "standard_error": 0.005, "cells": 4}, "static_dielectric_constant": {"mean": 12.07, "standard_error": 0.479, "cells": 4}, "mean_coordination": {"mean": 4.583, "standard_error": 0.045, "cells": 6}, "mean_bond_length_angstrom": {"mean": 1.937, "standard_error": 0.006, "cells": 6}, "formation_energy_ev_per_atom": {"mean": -2.264, "standard_error": 0.006, "cells": 6}, "reuss_lower_bound_on_youngs_modulus_gpa": 110.925, "neighbours": {"Al": {"O": {"number": 4.375, "median_distance_angstrom": 1.787}}, "O": {"Al": {"number": 1.243, "median_distance_angstrom": 1.787}, "Sn": {"number": 0.598, "median_distance_angstrom": 2.054}, "Zn": {"number": 1.604, "median_distance_angstrom": 2.01}}, "Sn": {"O": {"number": 5.611, "median_distance_angstrom": 2.054}}, "Zn": {"O": {"number": 4.443, "median_distance_angstrom": 2.01}}}, "notes_on_the_results": {"remarks": ["1 of the 6 melts showed Bragg peaks at first, and ended amorphous only when cooled again, faster.", "HSE06's highest filled and lowest empty levels at Γ, which may be a defect's, lie 3.26, 3.23, 2.92, 3.34 eV apart in the cells. It puts the six levels on each side of the gap 1.24 eV further apart, on average, than r²SCAN does.", "No Tauc gap is given, since the fitted line ends below the cells' lowest transitions.", "The cells' own indices are 1.897, 1.880, 1.883, 1.873, and those cells' mean density is 4.884 g/cm³."]}, "run_times": ["melt and quench on the learned potential PET-MAD-S 1.6 (with VASP's single points, to correct its pressure), 6 runs (98 to 100 atoms): 2,254 to 7,381 s each on 16 vCPUs (AMD EPYC, Intel Xeon).", "r²SCAN+rVV10 relaxation in VASP, 6 runs (98 to 100 atoms): 510 to 1,682 s each on 16 vCPUs (AMD EPYC, Intel Xeon).", "r²SCAN response to a field in VASP, 4 runs (98 to 100 atoms): 1,244 to 2,289 s each on 16 vCPUs (AMD EPYC, Intel Xeon).", "r²SCAN+rVV10 force constants in VASP, 4 runs (98 to 100 atoms): 633 to 1,432 s each on 16 vCPUs (AMD EPYC).", "r²SCAN+rVV10 elastic constants in VASP, 6 runs (98 to 100 atoms): 1,764 to 3,146 s each on 16 vCPUs (AMD EPYC, Intel Xeon).", "HSE06 levels in VASP, 4 runs (98 to 100 atoms): 141 to 216 s each on 16 vCPUs (AMD EPYC, Intel Xeon).", "r²SCAN optical spectrum in VASP, 4 runs (98 to 100 atoms): 1,341 to 2,656 s each on 16 vCPUs (AMD EPYC)."]}